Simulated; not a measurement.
{"film": "amorphous In–Zn oxide (In:Zn = 1:2)", "defect": "a proton", "series": "Protons in whole cells of amorphous In–Ga–Zn oxides, from film to film", "method": "Plane-wave PAW DFT in our DFT code, at the one k-point (¼, ¼, ¼) and at the film's own fixed lattice. r²SCAN found the structures, with the middle of a smooth cutoff at 330 eV in the searches and then at 540 eV. HSE06, DD-PBE0 and HISS are single points at those structures, at 510 eV. DD-PBE0 has 1/ε∞ = 0.249 of exact exchange, by the film's calculated ε∞, and HISS is a double range-separated hybrid. An even number of electrons was relaxed without spin, and then tested for a lower magnetic state in r²SCAN, but not in the hybrids. \"HSE06, relaxed\" has each structure converged again in HSE06. The search alone was at the k-point (½, ½, ½). A site is named by the metals about its O in the perfect film. The proton was relaxed from three starts on every O, and from more on the lower ones, with no anneal of the film. The hydride was relaxed in holes throughout the cell, and again about the lowest. A minimum or a hop wasn't kept if its atoms that move over 0.5 Å are 20 or more, and form a chain across the cell, and so join their own images. A glass can relax for good when it's disturbed. So at low or limiting minima the defect was undone and the film relaxed, and any gain of over 0.05 eV was added back there, and at each minimum that is nearer to that film than to the first. That test can miss a gain, so a low site may still owe some of its depth to one. It can also find a gain that a form hadn't taken, which puts that form too high. At −1, H was also searched throughout the cell as a hydroxyl beside two electrons that metals trap, mostly by drawing two metals together as the O between them made way. That search was at (¼, ¼, ¼), and passed over any form whose undoing left the glass itself lower. Each such form has its own correction for images. It had no hops, so how fast it arises is unknown. Hops between those minima were then tried in rounds, the likeliest to carry the flow first, by nudged elastic bands or from guessed saddles, and each saddle was converged and relaxed down both sides. It gets the lesser of their gains, and lies no lower than either. A converged elastic band also joins its own ends, at its top, and a low one that failed to was run longer, with twice the images. A band can step over a narrow saddle or a gain, or pass through a minimum or a hop that spans the cell, and so may join its ends too low. The search paired only minima whose O lie within 3.5 Å in the perfect film, and tried at most two hops between two O. But the film can shift two O together, so a last stage also allowed pairs whose O lie further apart, and any hop that was guessed to be low. It tried those that were likely to lower the way across, in up to six rounds. The long-range barrier is the top of the lowest way that was found from a site to its own periodic image, over the cell's lowest site, without the zero-point energy. The diffusivity D is that of one defect in equilibrium on the whole periodic network, as the mean of three axes. The search aims at the lowest way in any direction, so D is often that of one channel, which repeats from cell to cell. Rates are from harmonic transition-state theory with quantum modes and no thermal expansion, times Skodje and Truhlar's tunnelling factor for a parabolic barrier. A prefactor is one saddle's rate divided by exp(−barrier/kT), so it includes the zero-point energy, which the barrier leaves out. Every method's rate has r²SCAN's prefactor, in which any other mode within 15 cm⁻¹ of zero counts as 15. The modes are the whole cell's, at the search's settings. A site's share of the time includes its vibrations' free energy, and a rate from the lowest site counts only for that site's share. Only the sites and saddles that matter most were converged at 540 eV, and have their own hybrids and modes. The rest keep the search's energies, moved as those moved on average, though a hybrid can reorder them by a few tenths of an eV. A linear fit of ours, of the hybrids' energies to interatomic distances, then picked any further minima of charge +1 that a hybrid might put under the lowest, and up to three of those were converged too. One was passed over if it lay in another relaxed film, or if its own or a neighbour's undoing showed a gain in r²SCAN, or by that fit one of over half its depth in a hybrid. No value is the fit's. It also picked saddles to converge, where their assumed heights made a hybrid's way across seem too low or too high. A step's free energy is never taken as lower than that of either end. Where unconverged minima more than halved D in that way, the weightiest were converged too. A missed hop would make D too low, and a missed deeper site too high. A real film also has rarer and deeper sites than one cell, and other defects that trap, so fewer defects should move more slowly there. A formation energy has the Fermi level at the same method's conduction edge, with the atoms at rest, counts O from ½O₂ and H from ½H₂, and has Kumagai and Oba's correction for a charge's images, as the mean over the cell's converged structures at that charge. The level is the Fermi level at which the lowest forms that were found at the two charges tie, wherever they lie in the cell. It's counted from that edge, so one in the gap is negative. D at the edge is for the Fermi level at the conduction edge, if the proton freely becomes the cell's lowest hydride or, where that was searched, its lowest hydroxyl beside two trapped electrons, which are assumed not to move. It counts H's own three modes in each. A hydride can in fact hop, which may raise it by several decades where the (+1/−1) level is in the gap, while a lower form at −1 would lower it. In, Ga and Zn count as bonded to O within 2.65, 2.35 and 2.5 Å, and to H within 2.45, 2.2 and 2.25. A bond to O is broken or made if it passes that by 0.15 Å on both sides.", "film's_making": "The film is modelled by 7 cubic, periodic and stoichiometric cells of 156 atoms, with no surface and no hydrogen of their own. A learned potential cooled each from a melt, at 10 K/ps from 1,900 to 700 K, at no pressure. 1 more of this film's cells was dropped for beginning to crystallise. r²SCAN relaxed the cells to zero pressure, though a cube keeps a shear stress of about 1 GPa, and aged them: it put a vacancy (neutral, and +2) or a proton at each O, or a hydride beside each metal atom, relaxed, undid that and relaxed again, and kept any form that was over 0.04 eV lower with no O–O or metal–metal bond. A wider search can still find lower ones. A sputtered or ALD film isn't made so, and its structure may differ.", "known_errors": "In six cells of different compositions, r²SCAN's search went on with more starts at every O and about 70% more hops, but within its limits on which minima it pairs. That moved the barrier by at most 0.04 eV (3%), and D at 300 °C by at most 0.4 of a decade. An anneal by a learned potential, of 32 ps at up to 900 K, then led to a deeper site in two, by 0.12 and 0.18 eV (9 and 15% of the barrier, and about a decade in D), or in all six, by up to 0.5, if changes that span the cell count. In 14 cells the lowest site and the two weightiest saddles were converged again in a cell eight times as large, in r²SCAN at the lower cutoff and with no new search. The heights of 27 saddles moved by 0.12 eV (root mean square; 9% of the mean barrier), and by up to 0.3, while 1 didn't converge. None of those cells was of lowered density. Some of a site's depth in a hybrid may be a gain of the film's that r²SCAN lacks. The remaining tests were of single hops in such films. At the full cutoff and with opposite finite differences, 12 hops' r²SCAN prefactors moved by 0.08 of a decade (root mean square; 20%), but the harmonic approximation itself wasn't tested. At the same structures, 31 r²SCAN barriers differed in VASP by 0.05 eV (root mean square; 6%). Against the RPA at the same structures, 36 barriers of defects with H were on average 12% lower in r²SCAN, and 7 to 8% in HSE06 and DD-PBE0, while HISS's scattered by 12%. For 24 of bare vacancies, the root mean square difference was 5% in HSE06 and DD-PBE0, 10% in r²SCAN and 14% in HISS.", "lab_check": "For H⁺ in crystalline In₂O₃, HSE06's diffusivity at 450 °C was 6 times the measured one, within our bar of 30 times, but its activation energy was 44% (0.21 eV) too high, which misses our bar of 25%. In amorphous InGaZnO₄, HSE06's diffusivity (a geometric mean of eight cells) was off from four measured ones by a factor of 12 (from the logarithms' root mean square), within the bar of 30, being about 12 times too low at 100 °C and 19 times too high at 400. Its activation energy was 54% (0.44 eV) over the slope through those four, which misses the bar of 25%, and the other methods' were 46 to 68% over. The search was widened after the first comparison, in which HSE06 had a factor of 14 and 61%. The four are from one study, by way of a later paper's figure, of films rich in H whose ratio we took to be 1:1:1, and don't lie on one line: deuterium's slope up to 200 °C is 0.89 eV, and H's from 300 °C is 1.29. In crystalline ZnO, where we set no bar as measured slopes disagree, HSE06's diffusivity at 300 °C was about 85 times two measured ones, which traps may lower. Models of films' anneals and transistors' drift that were built on like calculations have missed their tests against measurements.", "cell": {"name": "cell 2", "atoms": "In24 Zn48 O84", "side_Å": 12.53, "film's_density_g/cm³": 6.17, "defects_per_cm³": "5e+20"}, "search": "384 relaxations and 372 tried hops (12 of them in the last stage) gave 357 minima and 263 saddles that were kept. Of those, 6 sites and 17 tops were converged at 540 eV and kept, which in r²SCAN at 300 °C have 99% of the defect's time and 69% of the resistance. The main ones are given.", "lowest_sites": [{"site": "O 121 (InZn3)", "hydrogen": [{"nearest_O_Å": 0.973, "next_O_Å": 2.21, "between_those_O_Å": 3.05, "nearest_O's_metals": "Zn at 2.04 Å (5 O), Zn at 2.10 Å (4 O), Zn at 2.26 Å (4 O)", "Bader_charge_e": 0.58}], "film's_change": {"furthest_move": "Zn by 1.88 Å", "move_over_0.5_Å": "3 Zn, 1 In and 5 O", "bonds_broken": "3 In–O and 5 Zn–O", "bonds_made": "4 In–O and 4 Zn–O"}, "over_the_lowest_eV": {"r²SCAN": 0.0, "HSE06": 0.0, "DD-PBE0": 0.0, "HISS": 0.0, "HSE06, relaxed": 0.0}, "share_of_the_defect's_time_in_r²SCAN": {"100 °C": "51%", "400 °C": "26%"}, "notes": ["Here or in a minimum beside it the film itself has relaxed for good, for which 0.15 eV, from the search, was added to every method's energy."]}, {"site": "O 121 (InZn3)", "hydrogen": [{"nearest_O_Å": 0.989, "next_O_Å": 1.75, "between_those_O_Å": 2.74, "nearest_O's_metals": "Zn at 1.96 Å (5 O), Zn at 2.02 Å (4 O)", "Bader_charge_e": 0.61}], "film's_change": {"furthest_move": "Zn by 1.86 Å", "move_over_0.5_Å": "3 Zn, 1 In and 4 O", "bonds_broken": "4 In–O and 6 Zn–O", "bonds_made": "4 In–O and 5 Zn–O"}, "over_the_lowest_eV": {"r²SCAN": 0.05, "HSE06": 0.06, "DD-PBE0": 0.06, "HISS": 0.1, "HSE06, relaxed": 0.05}, "share_of_the_defect's_time_in_r²SCAN": {"100 °C": "43%", "400 °C": "36%"}, "notes": ["Here or in a minimum beside it the film itself has relaxed for good, for which 0.15 eV, from the search, was added to every method's energy."]}], "lowest_way_across_in_r²SCAN": {"steps": 20, "sites": "O 104 (InZn3), O 102 (Zn3), O 99 (InZn3), O 84 (In2Zn2), O 88 (In2Zn2), O 82 (In2Zn2), O 104 (InZn3)"}, "limiting_steps": [{"step": "the proton moves to another O", "top": "a saddle", "sites": ["In2Zn2", "InZn3"], "H_moves_Å": 2.06, "film's_change": {"furthest_move": "O by 0.60 Å", "move_over_0.5_Å": "1 O", "bonds_broken": "1 In–O"}, "hydrogen": [{"nearest_O_Å": 1.179, "next_O_Å": 1.31, "between_those_O_Å": 2.49, "nearest_O's_metals": "Zn at 1.97 Å (4 O), Zn at 2.00 Å (4 O), Zn at 2.12 Å (4 O)", "Bader_charge_e": 0.58}], "imaginary_wavenumber_cm⁻¹": 998, "over_the_lowest_site_eV": {"r²SCAN": 1.5, "HSE06": 1.49, "DD-PBE0": 1.5, "HISS": 1.53}, "prefactor_from_r²SCAN's_lowest_site_THz": {"100 °C": 1900.0, "200 °C": 750.0, "300 °C": 430.0, "400 °C": 290.0}, "share_of_the_network's_resistance_in_r²SCAN": {"100 °C": "39%", "400 °C": "23%"}, "sets_the_barrier_in": ["r²SCAN"]}, {"step": "the proton turns on its O", "top": "a saddle", "sites": ["Zn3"], "H_moves_Å": 1.99, "film's_change": {"furthest_move": "Zn by 1.03 Å", "move_over_0.5_Å": "2 Zn", "bonds_broken": "2 Zn–O", "bonds_made": "2 Zn–O"}, "hydrogen": [{"nearest_O_Å": 0.962, "next_O_Å": 2.47, "between_those_O_Å": 3.28, "nearest_O's_metals": "Zn at 1.93 Å (4 O), Zn at 1.97 Å (4 O)", "Bader_charge_e": 0.55}], "atoms_within_3.5_Å_of_the_moving_H_xyz": "H 0.00 0.00 0.00; O 0.10 -0.40 -0.87; Zn -0.95 -2.01 -1.02; Zn 1.42 0.48 1.95; O -0.18 -0.56 2.40; O -2.23 1.12 0.47; Zn -0.70 2.42 0.47; Zn 0.95 0.62 -2.33; O 0.99 2.29 1.45; O 2.64 -0.69 1.19; Zn -1.87 0.36 2.37; O 2.62 0.87 -1.34; Zn -2.98 0.45 -1.22; In -0.63 -2.57 2.08; Zn 2.55 2.22 0.21; O -2.46 -1.27 -2.08; O -2.04 -2.78 0.56", "imaginary_wavenumber_cm⁻¹": 276, "over_the_lowest_site_eV": {"r²SCAN": 1.42, "HISS": 1.61, "HSE06, relaxed": 1.51}, "prefactor_from_r²SCAN's_lowest_site_THz": {"100 °C": 160.0, "200 °C": 130.0, "300 °C": 120.0, "400 °C": 120.0}, "share_of_the_network's_resistance_in_r²SCAN": {"100 °C": "18%", "400 °C": "7%"}}, {"step": "the proton turns on its O", "top": "a saddle", "sites": ["In2Zn2"], "H_moves_Å": 2.28, "film's_change": {"furthest_move": "O by 0.47 Å"}, "hydrogen": [{"nearest_O_Å": 0.97, "next_O_Å": 2.24, "between_those_O_Å": 3.02, "nearest_O's_metals": "Zn at 2.12 Å (4 O), In at 2.22 Å (6 O), In at 2.48 Å (5 O)", "Bader_charge_e": 0.57}], "atoms_within_3.5_Å_of_the_moving_H_xyz": "H 0.00 0.00 0.00; O 0.89 0.10 0.38; O -0.88 -0.80 -1.90; Zn 0.62 -1.83 1.21; Zn -1.20 1.22 -1.53; O -2.16 1.05 0.10; In 1.43 2.24 0.58; O -0.43 -0.91 2.56; Zn -1.30 -2.44 -0.85; In 0.91 -0.28 -3.06; O 0.26 1.66 -2.75; Zn -0.47 1.05 3.04; O 2.15 -1.51 -2.06; O -2.73 -1.98 0.50; In 3.25 -0.39 0.96; O -0.08 -3.42 0.33; O 3.20 1.28 -0.35; O -0.37 3.41 0.57", "imaginary_wavenumber_cm⁻¹": 525, "over_the_lowest_site_eV": {"r²SCAN": 1.56, "HSE06": 1.53, "DD-PBE0": 1.53, "HISS": 1.53, "HSE06, relaxed": 1.53}, "prefactor_from_r²SCAN's_lowest_site_THz": {"100 °C": 160.0, "200 °C": 150.0, "300 °C": 140.0, "400 °C": 140.0}, "share_of_the_network's_resistance_in_r²SCAN": {"100 °C": "4%", "400 °C": "10%"}}, {"step": "the proton turns on its O", "top": "a saddle", "sites": ["Zn3"], "H_moves_Å": 2.0, "film's_change": {"furthest_move": "Zn by 0.99 Å", "move_over_0.5_Å": "2 Zn", "bonds_broken": "2 Zn–O", "bonds_made": "2 Zn–O"}, "hydrogen": [{"nearest_O_Å": 0.963, "next_O_Å": 2.35, "between_those_O_Å": 3.18, "nearest_O's_metals": "Zn at 1.93 Å (4 O), Zn at 1.97 Å (4 O)", "Bader_charge_e": 0.56}], "imaginary_wavenumber_cm⁻¹": 213, "over_the_lowest_site_eV": {"r²SCAN": 1.43, "HISS": 1.54}, "prefactor_from_r²SCAN's_lowest_site_THz": {"100 °C": 120.0, "200 °C": 100.0, "300 °C": 96.0, "400 °C": 93.0}, "share_of_the_network's_resistance_in_r²SCAN": {"100 °C": "10%", "400 °C": "4%"}, "sets_the_barrier_in": ["HSE06", "DD-PBE0"]}, {"step": "the proton moves to another O", "top": "a saddle", "sites": ["Zn4", "InZn3"], "H_moves_Å": 2.04, "film's_change": {"furthest_move": "Zn by 0.74 Å", "move_over_0.5_Å": "1 Zn, 1 O and 1 In", "bonds_broken": "2 Zn–O", "bonds_made": "1 In–O"}, "hydrogen": [{"nearest_O_Å": 1.203, "next_O_Å": 1.27, "between_those_O_Å": 2.42, "nearest_O's_metals": "Zn at 1.97 Å (4 O), Zn at 1.99 Å (4 O), Zn at 2.08 Å (4 O), In at 2.47 Å (6 O)", "Bader_charge_e": 0.59}], "imaginary_wavenumber_cm⁻¹": 1052, "over_the_lowest_site_eV": {"r²SCAN": 1.6, "DD-PBE0": 1.53, "HSE06, relaxed": 1.46}, "prefactor_from_r²SCAN's_lowest_site_THz": {"100 °C": 470.0, "200 °C": 200.0, "300 °C": 120.0, "400 °C": 87.0}, "share_of_the_network's_resistance_in_r²SCAN": {"100 °C": "2%", "400 °C": "3%"}, "sets_the_barrier_in": ["HISS", "HSE06, relaxed"]}], "long-range_barrier_eV": {"r²SCAN": 1.5}, "its_range_across_methods": {"eV": 0.05, "percent_of_their_mean": 4}, "that_barrier_plus_the_lowest_site's_formation_energy_eV": {"r²SCAN": -0.22, "HSE06": -0.05, "DD-PBE0": 0.25, "HISS": 0.33, "HSE06, relaxed": -0.02}, "level_(+1/−1)_between_the_lowest_forms,_with_H⁻_alone_at_−1,_from_the_conduction_edge_eV": {"r²SCAN": 1.4, "HSE06": 1.21, "DD-PBE0": 0.91, "HISS": 0.81, "HSE06, relaxed": 1.18}, "that_level_with_the_lower_of_H⁻_and_a_hydroxyl_beside_two_trapped_electrons_eV": {"r²SCAN": 1.05, "HSE06": 0.82, "DD-PBE0": 0.52, "HISS": 0.45, "HSE06, relaxed": 0.78}, "methods_agree_on_that_one's_sign": true, "diffusivity": {"100 °C": {"log10_of_D_in_cm²/s": {"r²SCAN": -19.7, "HSE06": -19.6, "DD-PBE0": -19.6, "HISS": -20.2, "HSE06, relaxed": -19.4}, "range_in_decades": 0.7, "log10_of_D_at_the_edge": "the same", "proton's_over_deuteron's_in_r²SCAN": 2.8}, "200 °C": {"log10_of_D_in_cm²/s": {"r²SCAN": -15.9, "HSE06": -15.6, "DD-PBE0": -15.7, "HISS": -16.0, "HSE06, relaxed": -15.5}, "range_in_decades": 0.5, "log10_of_D_at_the_edge": "the same", "proton's_over_deuteron's_in_r²SCAN": 2.2}, "300 °C": {"log10_of_D_in_cm²/s": {"r²SCAN": -13.3, "HSE06": -13.1, "DD-PBE0": -13.1, "HISS": -13.4, "HSE06, relaxed": -13.0}, "range_in_decades": 0.3, "log10_of_D_at_the_edge": "the same", "proton's_over_deuteron's_in_r²SCAN": 1.9}, "400 °C": {"log10_of_D_in_cm²/s": {"r²SCAN": -11.6, "HSE06": -11.4, "DD-PBE0": -11.4, "HISS": -11.5, "HSE06, relaxed": -11.3}, "range_in_decades": 0.2, "log10_of_D_at_the_edge": "the same", "proton's_over_deuteron's_in_r²SCAN": 1.7}}, "Arrhenius_fit_of_D": {"log10_of_D0_in_cm²/s": {"r²SCAN": -1.4, "HSE06": -1.1, "DD-PBE0": -1.1, "HISS": -0.7, "HSE06, relaxed": -1.2}}, "notes": ["The defect was undone at 66 minima of charge +1, and gains of up to 0.15 eV were added back at 15 of all 357. Without that, r²SCAN's barrier in the search would be 1.65 eV and not 1.50.", "At 1 of these sites and saddles the modes failed, or didn't suit a minimum or a saddle, so the others' stand in.", "The last stage ended with some hops still worth trying."], "run_times": ["rough r²SCAN relaxations of a search, in our DFT code, 69 runs (156 atoms): 29 to 477 s each on 4 vCPUs (AMD EPYC, Intel Xeon).", "rough r²SCAN searches for saddles, from guesses or nudged elastic bands, with their descents, in our DFT code, 219 runs (157 atoms): 77 to 3,400 s each on 4 vCPUs (AMD EPYC, Intel Xeon).", "rough r²SCAN searches for saddles, from guesses or nudged elastic bands, with their descents, in our DFT code, 12 runs (157 atoms): 185 to 1,260 s each on 8 vCPUs (AMD EPYC, Intel Xeon).", "rough r²SCAN relaxations of a search, in our DFT code, 3 runs (156 atoms): 86 to 110 s each on 8 vCPUs (AMD EPYC, Intel Xeon).", "r²SCAN relaxation and single point, in our DFT code, 6 runs (157 atoms): 196 to 709 s each on 8 vCPUs (AMD EPYC, Intel Xeon).", "single points in HSE06, DD-PBE0, HISS, with the search for lower states, in our DFT code, 19 runs (157 atoms): 38 to 59 s each on one H100.", "HSE06 relaxation and single point, in our DFT code, 6 runs (157 atoms): 22 to 30 s each on one H100.", "the whole cell's rough r²SCAN force constants, by finite differences, in our DFT code, 23 runs (157 atoms): 117 to 175 s each on one H100.", "r²SCAN saddle search and single point, in our DFT code, 17 runs (157 atoms): 168 to 631 s each on 8 vCPUs (AMD EPYC, Intel Xeon).", "HSE06 saddle search and single point, in our DFT code, 14 runs (157 atoms): 27 to 63 s each on one H100.", "single points in HSE06, DD-PBE0, HISS, with the search for lower states, in our DFT code, 4 runs (157 atoms): 799 to 2,252 s each on 16 vCPUs (AMD EPYC, Intel Xeon).", "HSE06 saddle search and single point, in our DFT code, 3 runs (157 atoms): 619 to 3,655 s each on 16 vCPUs (AMD EPYC, Intel Xeon).", "the molecule H₂ in each method, in our DFT code (2 atoms): 80 s on one H200."]}